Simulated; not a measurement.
{"formula": "La6NiAu2N", "space_group": "P2_1/c", "property": "relaxed structure and formation energy", "method": {"name": "r²SCAN", "program": "our DFT code", "known_error": "On alloys and other crystals with few anions or none in our tests, it missed measured formation enthalpies by 0.05 eV per atom and volumes by 1.5% on average. Its competing phases and elements may have used any of our builds. Put on one zero, their energies agreed within 0.13 meV per atom in nine of ten, but about one magnetic run in fifty ended in another state."}, "notes": ["A learned potential took the relaxation's first steps, and DFT finished it. No distortion of lower symmetry was looked for, except any that an order of spins or orbitals brings, so the crystal may be unstable against one.", "The values with spin–orbit coupling rest on a further run, with no atom moved. All the others leave it out. In our tests on six compounds, our DFT code and VASP differed by 0.01 eV per atom on average in the coupling's effect on the formation energy.", "The hull is built from a list of measured and predicted phases of these elements, in the same method. Most of those were relaxed by a learned potential and then loosely by DFT, which in a few left the potential's cell as it was.", "In our tests the cohesive energies of 22 transition metals missed by 0.4 eV per atom on average, and a compound carries its elements' errors in proportion.", "The states at the Fermi level are averaged over about 0.1 eV.", "A label such as La1 counts that element's sites, in the structure's order.", "Our list of phases has no other structure of this formula, so none was compared."], "structure": {"cell": {"a": 6.948, "b": 7.527, "c": 12.522, "beta": 122.37}, "sites": [["La", "4e", 0.1423, 0.0293, 0.2673], ["La", "4e", 0.2559, 0.6827, 0.0608], ["La", "4e", 0.3782, 0.2086, 0.0559], ["Ni", "2a", 0, 0, 0], ["Au", "4e", 0.3115, 0.0894, 0.7614], ["N", "2d", 0.5, 0, 0.5]], "relaxed_in": "r²SCAN", "before_relaxation": {"source": "a calculated one from the Alexandria database", "space_group": "P2_1/c", "cell": {"a": 6.864, "b": 7.628, "c": 12.515, "beta": 122.27}, "sites": [["La", "4e", 0.1412, 0.0305, 0.2661], ["La", "4e", 0.2468, 0.6763, 0.0575], ["La", "4e", 0.3869, 0.2091, 0.0555], ["Ni", "2a", 0, 0, 0], ["Au", "4e", 0.3177, 0.0951, 0.7614], ["N", "2d", 0.5, 0, 0.5]]}}, "values": {"formation_energy_eV_per_atom": -0.705, "energy_above_hull_meV_per_atom": 54, "cohesive_energy_eV_per_atom": 4.69, "band_gap_eV": 0.0, "states_at_fermi_level_per_eV_per_atom": 0.79, "unenhanced_sommerfeld_coefficient_mJ_per_K2_per_mol_of_atoms": 1.86, "density_g_per_cm3": 7.81, "volume_Å3_per_atom": 27.66, "magnetic_order": "none", "formation_energy_with_spin_orbit_eV_per_atom": -0.72, "band_gap_with_spin_orbit_eV": 0.0, "states_at_fermi_level_with_spin_orbit_per_eV_per_atom": 0.81, "dimensions_of_bonding": 3, "is_polar": false, "nearest_neighbours_Å": {"La–N": 2.58, "La–Ni": 2.81, "La–Au": 3.1}, "neighbours": {"La1": "1 N at 2.64 Å, 1 Ni at 2.95 Å, 2 Au at 3.11 and 3.12 Å and 10 La at 3.65 to 4.16 Å [1 more Au at 4.10 Å]", "La2": "1 N at 2.59 Å, 1 Ni at 2.83 Å, 3 Au (1 at 3.10, 1 at 3.13 and 1 at 3.91 Å) and 10 La at 3.64 to 4.13 Å", "La3": "1 N at 2.58 Å, 1 Ni at 2.81 Å, 3 Au (1 at 3.10, 1 at 3.23 and 1 at 3.58 Å) and 10 La at 3.64 to 4.15 Å", "Ni": "6 La (2 at 2.81, 2 at 2.83 and 2 at 2.95 Å) [octahedron]", "Au": "8 La at 3.10 to 3.91 Å", "N": "6 La (2 at 2.58, 2 at 2.59 and 2 at 2.64 Å) [NLa₆ octahedron]"}, "lowest_mixture_of_other_formulas": [{"formula": "La3AuN", "space_group": "Pnma", "share_of_atoms": 0.5, "formation_energy_eV_per_atom": -1.03, "structure_is_from": "OQMD"}, {"formula": "La2NiAu", "space_group": "Pnma", "share_of_atoms": 0.229, "formation_energy_eV_per_atom": -0.585, "structure_is_by_analogy": true}, {"formula": "La7Ni3", "space_group": "P6_3mc", "share_of_atoms": 0.143, "formation_energy_eV_per_atom": -0.2, "structure_is_from": "the Materials Project"}, {"formula": "La2Au", "space_group": "Pnma", "share_of_atoms": 0.129, "formation_energy_eV_per_atom": -0.632, "structure_is_from": "the Materials Project"}], "energy_above_that_mixture_meV_per_atom": 54}, "notes_on_the_results": {"notes": ["The formation energy is relative to double hcp La, ferromagnetic fcc Ni, fcc Au and N₂ molecules.", "No lower state came from starting with parallel or opposed spins."]}, "run_times": {"relaxation_and_ground_state": ["The learned potential PET-OMat, first guess at the structure, which DFT may not use (20 atoms): 9 s on 4 vCPUs (AMD EPYC).", "Our DFT code, r²SCAN single point, 13 runs (20 atoms): from 8 s (60 k-points, light settings) to 2.5 min (60 k-points, spin-polarised, light settings) on 16 vCPUs, summing to 17 min.", "Our DFT code, r²SCAN relaxation (20 atoms, 72 k-points, 10 steps): 37 s on 16 vCPUs (AMD EPYC).", "Our DFT code, r²SCAN single point with band energies (20 atoms, 90 k-points, bands at 159 k-points): 54 s on 16 vCPUs (Intel Xeon).", "Our DFT code, r²SCAN single point with density of states (20 atoms, 36 k-points, 288-point k-mesh for the density of states): 31 s on 16 vCPUs (Intel Xeon).", "Our DFT code, r²SCAN+SOC single point with density of states (20 atoms, 36 k-points, 288-point k-mesh for the density of states): 4.0 min on 16 vCPUs (Intel Xeon).", "Together these used 6.1 vCPU-hours."]}}